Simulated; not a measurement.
{"formula": "C7H4S3", "space_group": "C2/c", "property": "relaxed structure and formation energy", "method": {"name": "r²SCAN+rVV10", "program": "dft", "known_error": "On molecular and organic crystals with hydrogen in our tests, none with a Hubbard U, it put 14 formation energies 0.1 eV per atom below their measured enthalpies, and made volumes 5% too small, on average. Its competing phases and elements may have used any of our builds. Put on one zero, their energies agreed within 0.13 meV per atom in nine of ten, but about one magnetic run in fifty ended in another state."}, "notes": ["A learned potential took the relaxation's first steps, and DFT finished it. No distortion of lower symmetry was looked for, except any that an order of spins or orbitals brings, so the crystal may be unstable against one.", "The hull is built from a list of measured and predicted phases of these elements, in the same method. Most of those were relaxed by a learned potential and then loosely by DFT, which in a few left the potential's cell as it was.", "The formation energy leaves out zero-point energy, which matters with so much hydrogen.", "The cohesive energy is relative to free atoms, and not to free molecules.", "An organic compound can lie far above the hull and still keep, since its bonds change only over high barriers.", "The groups are judged by their atoms' distances, and leave out bonds to metals.", "A label such as C1 counts that element's sites, in the structure's order.", "The formation energy is relative to graphite, H₂ molecules and orthorhombic S₈.", "Our list of phases has no other structure of this formula, so none was compared."], "caution": "Some of these results are doubtful; see the notes after them.", "values": {"formation_energy_eV_per_atom": 0.08, "energy_above_hull_meV_per_atom": 172, "cohesive_energy_eV_per_atom": 5.1, "band_gap_eV": 1.82, "gap_is_direct": true, "least_direct_gap_eV": 1.82, "density_g_per_cm3": 1.71, "volume_Å3_per_atom": 12.81, "magnetic_order": "none", "covalent_groups_of_non_metals_per_formula_unit": {"C7H4S3": 1}, "dimensions_of_bonding": 0, "is_polar": false, "nearest_neighbours_Å": {"C–H": 1.08, "C–C": 1.38, "C–S": 1.66}, "neighbours": {"C1, C2, C3 and C5": "1 H at 1.08 to 1.09 Å and 2 C at 1.38 to 1.40 Å (C–C–C 119 to 121°)", "C4": "2 C at 1.40 and 1.41 Å (121° apart) and 1 S at 1.74 Å", "C6": "3 C (1 at 1.40, 1 at 1.41 and 1 at 1.44 Å)", "C7": "1 C at 1.44 Å and 2 S at 1.66 and 1.73 Å", "H1, H2, H3 and H4": "1 C at 1.08 to 1.09 Å", "S1 and S3": "1 C at 1.73 to 1.74 Å and 1 S at 2.07 Å (C–S–S 93 to 98°)", "S2": "1 C at 1.66 Å"}, "lowest_mixture_of_other_formulas": [{"formula": "C", "share_of_atoms": 0.429}, {"formula": "CH4", "space_group": "I-43m", "share_of_atoms": 0.357, "formation_energy_eV_per_atom": -0.258, "structure_is_from": "the Materials Project"}, {"formula": "S", "share_of_atoms": 0.214}], "energy_above_that_mixture_meV_per_atom": 172}, "structure": {"cell": {"a": 13.361, "b": 7.395, "c": 15.032, "beta": 104.99}, "sites": [["C", "8f", 0.0036, 0.2037, 0.1202], ["C", "8f", 0.0043, 0.2708, 0.0344], ["C", "8f", 0.0762, 0.0901, 0.3686], ["C", "8f", 0.077, 0.2246, 0.5413], ["C", "8f", 0.1556, 0.0422, 0.4433], ["C", "8f", 0.1567, 0.1082, 0.5309], ["C", "8f", 0.2343, 0.0593, 0.613], ["H", "8f", 0.0659, 0.2413, 0.1793], ["H", "8f", 0.0669, 0.3565, 0.0255], ["H", "8f", 0.0758, 0.038, 0.3012], ["H", "8f", 0.2173, 0.048, 0.9365], ["S", "8f", 0.0849, 0.3085, 0.6513], ["S", "8f", 0.1668, 0.4177, 0.8766], ["S", "8f", 0.2176, 0.163, 0.711]], "relaxed_in": "r²SCAN+rVV10", "before_relaxation": {"source": "a measured one from the Crystallography Open Database", "space_group": "C2/c", "cell": {"a": 13.192, "b": 7.6, "c": 15.251, "beta": 105.22}, "sites": [["C", "8f", 0.0014, 0.2065, 0.1189], ["C", "8f", 0.0028, 0.2718, 0.0349], ["C", "8f", 0.077, 0.0912, 0.3711], ["C", "8f", 0.0785, 0.2235, 0.5407], ["C", "8f", 0.1559, 0.0407, 0.4456], ["C", "8f", 0.157, 0.1061, 0.5317], ["C", "8f", 0.2343, 0.0566, 0.6136], ["H", "8f", 0.055, 0.2388, 0.17], ["H", "8f", 0.0567, 0.3466, 0.0286], ["H", "8f", 0.0773, 0.0501, 0.3136], ["H", "8f", 0.2081, 0.0376, 0.9393], ["S", "8f", 0.0859, 0.3059, 0.6494], ["S", "8f", 0.1678, 0.4152, 0.8751], ["S", "8f", 0.2176, 0.16, 0.71]]}}, "measured": ["Measured at 150 K: a = 13.192 Å, b = 7.600 Å, c = 15.251 Å and β = 105.22° (Boukebbous et al., IUCrData, 2016; COD 1544355). The relaxed volume is 2.8% smaller. In the measured cell, the relaxed fractional coordinates put every atom but H within 0.04 Å of its measured place, and every H within 0.21 Å. A measured place of H is often rough, above all where it was found with X-rays, which hardly see H and put it too near the atom that it is bonded to."], "notes_on_the_results": {"notes": ["The strongest bonds, judged by their lengths, form separate C₇H₄S₃ groups, and the shortest contact between those is H–H at 2.20 Å. Between atoms other than H it is S–S at 3.33 Å.", "No moments survive from a start with parallel spins.", "The band gap is direct, at the zone-boundary point k = (0.5, 0.5, −0.5). The conduction bands are as low at the zone-boundary point k = (1, 0, 0), to within 0.01 eV. Here k is in the reciprocal axes of the conventional cell.", "In our tests on crystals of molecules, so narrow a gap in r²SCAN+rVV10 was typically 25 to 40% narrower than HSE06's, which may itself be too narrow."]}, "run_times": {"relaxation_and_ground_state": ["The learned potential PET-MAD, first guess at the structure, which DFT may not use (56 atoms): 23 s on 4 vCPUs (AMD EPYC).", "r²SCAN+rVV10 single point (56 atoms, 15 k-points, spin-polarised): 8 s on 16 vCPUs (AMD EPYC).", "r²SCAN+rVV10 relaxation, 2 runs (56 atoms): 9 s (64 k-points, 2 steps) and 21 s (15 k-points, 14 steps) on 16 vCPUs (AMD EPYC).", "r²SCAN+rVV10 single point with band energies, 2 runs (56 atoms, 15 k-points): 11 s (bands at 50 k-points) and 12 s (bands at 38 k-points) on 16 vCPUs (AMD EPYC).", "Together these used 18 vCPU-minutes."]}}